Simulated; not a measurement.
{"formula": "RbNiAsF6", "space_group": "P3", "property": "relaxed structure and formation energy", "method": {"name": "r²SCAN+U (U = 2.4 eV on Ni)", "program": "dft", "known_error": "On oxides and halides with a U in our tests, it missed measured formation enthalpies by 0.03 eV per atom and volumes by 1% on average. Its competing phases and elements may have used any of our builds. Put on one zero, their energies agreed within 0.13 meV per atom in nine of ten, but about one magnetic run in fifty ended in another state."}, "notes": ["DFT took every step of the relaxation. No distortion of lower symmetry was looked for, except any that an order of spins or orbitals brings, so the crystal may be unstable against one.", "The hull is built from a list of measured and predicted phases of these elements, in the same method. Most of those were relaxed by a learned potential and then loosely by DFT, which in a few left the potential's cell as it was.", "The energies of the metals with a U, and of O₂, F₂ and Cl₂, each have a shift that is fitted to measured formation enthalpies.", "In our tests on fluorides of Cr and Co, the method favoured the metal's higher valence by about 0.2 eV per metal atom, which bears on the energy above the hull.", "A label such as F1 counts that element's sites, in the structure's order.", "The formation energy is relative to bcc Rb, Ni's fitted energy, black As (not its usual form) and F₂'s fitted energy.", "Our list of phases has no other structure of this formula, so none was compared.", "In our tests on five chlorides and bromides, the gap in r²SCAN with a U was up to 1.5 eV too narrow. We have tested no fluoride, whose gap may be several eV too narrow.", "r²SCAN+U can choose the wrong magnetic order, or give one to a crystal that really has none."], "caution": "Some of these results are doubtful; see the notes after them.", "values": {"formation_energy_eV_per_atom": -2.364, "energy_above_hull_meV_per_atom": 135, "band_gap_eV": 4.36, "gap_is_direct": false, "least_direct_gap_eV": 4.38, "density_g_per_cm3": 3.61, "volume_Å3_per_atom": 17.03, "magnetic_order": "ferromagnetic", "kind_of_order_is_decided_in_this_method": false, "net_moment_μB_per_formula_unit": 2.0, "dimensions_of_bonding": 3, "is_polar": true, "nearest_neighbours_Å": {"As–F": 1.91, "Ni–F": 1.94, "Rb–F": 2.73}, "neighbours": {"Rb": "6 F (3 at 2.73 and 3 at 2.87 Å) [RbF₆ octahedron, angles 70 to 102°; 3 more F at 3.64 Å]", "Ni": "6 F (3 at 1.94 and 3 at 2.12 Å) [NiF₆ octahedron, angles 77 to 97°]", "As": "6 F (3 at 1.91 and 3 at 2.24 Å)", "F1": "1 Ni at 1.94 Å, 1 As at 2.24 Å (Ni–F–As 99°) and 1 Rb at 2.73 Å", "F2": "1 As at 1.91 Å, 1 Ni at 2.12 Å (As–F–Ni 104°) and 1 Rb at 2.87 Å"}, "lowest_mixture_of_other_formulas": [{"formula": "RbAs4F13", "space_group": "I-4", "share_of_atoms": 0.5, "formation_energy_eV_per_atom": -2.407, "structure_is_by_analogy": true}, {"formula": "RbNiF3", "space_group": "P6_3/mmc", "share_of_atoms": 0.417, "formation_energy_eV_per_atom": -2.647, "structure_is_from": "the Materials Project"}, {"formula": "NiF2", "space_group": "P4_2/mnm", "share_of_atoms": 0.083, "formation_energy_eV_per_atom": -2.309, "structure_is_from": "the Materials Project"}], "energy_above_that_mixture_meV_per_atom": 135, "lower_form_from_a_second_start": {"space_group": "C2", "cell": {"a": 5.862, "b": 8.589, "c": 6.012, "beta": 92.38}, "sites": [["Rb", "2a", 0, 0, 0], ["Ni", "2b", 0, 0.6889, 0.5], ["As", "2b", 0, 0.3239, 0.5], ["F", "4c", 0.1218, 0.4884, 0.6664], ["F", "4c", 0.2138, 0.8363, 0.6731], ["F", "4c", 0.2261, 0.7006, 0.2722]]}}, "structure": {"cell": {"a": 5.518, "c": 5.814}, "sites": [["Rb", "1a", 0, 0, 0], ["Ni", "1b", "1/3", "2/3", 0.4817], ["As", "1c", "2/3", "1/3", 0.4969], ["F", "3d", 0.0461, 0.3465, 0.6473], ["F", "3d", 0.4348, 0.4, 0.2938]], "relaxed_in": "r²SCAN+U (U = 2.4 eV on Ni)", "before_relaxation": {"source": "a calculated one from the Alexandria database", "space_group": "P1", "cell": {"a": 5.517, "b": 5.519, "c": 5.914, "alpha": 90.06, "beta": 90.59, "gamma": 118.92}, "sites": [["Rb", "1a", 0, 0, 0], ["Ni", "1a", 0.3318, 0.6691, 0.4896], ["As", "1a", 0.667, 0.332, 0.4969], ["F", "1a", 0.0311, 0.3785, 0.6765], ["F", "1a", 0.3491, 0.9844, 0.6716], ["F", "1a", 0.4039, 0.3926, 0.2993], ["F", "1a", 0.5964, 0.0021, 0.2947], ["F", "1a", 0.6378, 0.6521, 0.668], ["F", "1a", 0.9827, 0.5892, 0.2972]]}}, "notes_on_the_results": {"notes": ["Another state ties with parallel spins, which are shown by convention.", "The lowest orders that were compared lie within 1 meV per magnetic atom of each other, so in this method the crystal would order only below about 10 K, if at all, unless other pairs of spins couple more strongly.", "The crystal's relaxation began in space group P1 with 9 atoms in the primitive cell, and ended within 0.03 Å of the higher symmetry of space group P3.", "Through its 6 F, Ni shares edges with 3 As. Through its 6 F, As shares edges with 3 Ni. That count leaves out Rb.", "Started from a learned potential's guess instead, DFT relaxes the crystal into another form, with space group C2 and 16.80 Å³ per atom, which is 3 meV per atom lower. That form is ferromagnetic, with moments of up to 1.73 μB within atomic spheres.", "Neighbours in that form: Rb has 8 F (6 at 2.76 to 2.93 and 2 at 3.30 Å) [2 more F at 3.84 Å]. Ni has 6 F (2 at 1.95, 2 at 2.04 and 2 at 2.10 Å) [NiF₆ octahedron, angles 70 to 103°]. As has 6 F (2 at 1.86, 2 at 2.01 and 2 at 2.32 Å). F1 has 1 As at 1.86 Å, 1 Ni at 2.10 Å (As–F–Ni 105°) and 1 Rb at 2.93 Å. F2 has 1 As at 2.01 Å, 1 Ni at 2.04 Å (As–F–Ni 102°) and 1 Rb at 2.76 Å. F3 has 1 Ni at 1.95 Å, 1 As at 2.32 Å (Ni–F–As 95°) and 2 Rb at 2.91 and 3.30 Å.", "The other values and the later notes are of the crystal, and not of that form.", "The magnetic order is undecided, since the lowest states are too close to rank with confidence.", "The gap depends on the order: in r²SCAN+U and on the same k-points, another state, with opposed spins and no net moment, has a gap that is 0.09 eV wider.", "Occupations of the d shells' natural orbitals, out of 1 for each spin, with U = 2.4 eV on Ni: Ni, majority 1.00 × 5 and minority 1.00 × 3, 0.11, 0.10.", "The band gap is indirect, from a point near k = (0.66, −0.32, 0.22) to L. Both edges of the gap belong to the minority spin. The least direct gap within one spin lies at L. Here k is in the reciprocal axes of the conventional cell."]}, "run_times": {"relaxation_and_ground_state": ["The learned potential PET-OMat, first guess at the structure, which DFT may not use (9 atoms): 11 s on 4 vCPUs (Intel Xeon).", "r²SCAN+U single point, 19 runs: from 14 s (9 atoms, 48 k-points, light settings) to 44 s (9 atoms, 64 k-points, spin-polarised) on 4 vCPUs (Intel Xeon), summing to 7.7 min.", "r²SCAN+U single point (18 atoms, 160 k-points, spin-polarised): 47 s on 16 vCPUs (Intel Xeon).", "r²SCAN+U relaxation, 11 runs (spin-polarised): from 12 s (9 atoms, 280 k-points, 2 steps) to 76 s (18 atoms, 147 k-points, 2 steps) on 16 vCPUs, summing to 7.9 min.", "r²SCAN+U single point with band energies, 3 runs (9 atoms, 320 k-points, spin-polarised): from 18 s (bands at 198 k-points) to 37 s (bands at 41 k-points) on 16 vCPUs, summing to 85 s.", "Together these used 3.2 vCPU-hours."]}}